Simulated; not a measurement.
{"formula": "Sr3Ag2Fe2O5Se2", "space_group": "I4/mmm", "property": "magnetocrystalline anisotropy and orbital moments", "method": {"name": "r²SCAN with spin–orbit coupling, in the projected form, by second variation", "program": "dft", "known_error": "On insulators with first-row d³ or high-spin d⁵ ions in our tests, it missed the measured anisotropy by up to 0.35 meV per magnetic atom. On eight of those in the DFT code, second variation missed by up to 0.13 meV, which was half of that crystal's measured value, and gave the wrong sign for one with a tiny anisotropy. r²SCAN has no unique form for spins that can tilt. On 60 random magnets with small cells, in the DFT code but with older PAW data and coarser k-meshes, the spin–orbit part in its multicollinear form, which we trust less, differed from the projected form's by a median of 21%, and had the other sign for 6. In the projected form, second variation came within 10% of self-consistent runs for 56 of the 58 of those that had both."}, "notes": ["The anisotropy is for 0 K, and includes the dipolar energy. We haven't tested the orbital moments against measurements.", "The remaining notes are on the crystal's structure and ground state.", "r²SCAN can choose the wrong magnetic order, or give one to a crystal that really has none."], "caution": "Some of these results are doubtful; see the notes after them.", "values": {"anisotropy_constant_MJ_per_m3": -0.25, "anisotropy_energy_meV_per_magnetic_atom": -0.17, "easy_plane_at_right_angles_to": "c", "direction_is_clear_of_the_known_error": false, "orbital_moments_μB": {"spins along c": {"Fe": 0.018}, "spins along [110]": {"Fe": 0.018}}}, "structure": {"cell": {"a": 3.986, "c": 28.394}, "sites": [["Ag", "4d", 0, 0.5, 0.25], ["Sr", "2a", 0, 0, 0], ["Sr", "4e", 0, 0, 0.1296], ["Fe", "4e", 0, 0, 0.4345], ["O", "2b", 0, 0, 0.5], ["O", "8g", 0, 0.5, 0.074], ["Se", "4e", 0, 0, 0.3178]], "relaxed_in": "r²SCAN", "starting_structure": "a calculated one from the Open Quantum Materials Database"}, "ground_state": {"method": "r²SCAN", "program": "dft", "energy_above_hull_meV_per_atom": 0, "magnetic_order": "antiferromagnetic"}, "notes_on_the_results": {"notes": ["In the calculated order, spins are opposed in all of the Fe–Fe pairs at 3.72 Å and in all at 3.99 Å. The real crystal's pattern can be another.", "Spin–orbit coupling is added to the collinear state by second variation. In r²SCAN the spin moments within atomic spheres are Fe ±3.59 μB. Without spin–orbit coupling, and on a rough k-mesh, the gap is about 1.4 eV.", "The spins come out lying in the plane at right angles to c. Along c they cost 0.174 meV per magnetic atom more, so K = −0.247 MJ/m³. In our tests on insulators semilocal functionals have missed by as much as this K, so which direction is easiest is in some doubt. The order has less symmetry than the crystal, and this is for the domain whose spins are reversed by the shortest step along [1 −1 1] and kept by that along [111].", "In meV per magnetic atom, the energy along [110] less that along c is made of −0.183 from spin–orbit coupling in second variation and +0.009 from the dipolar fields between the atoms (without a sample's shape). Half the change in each element's spin–orbit energy is Ag +0.001, Sr −0.006, Fe −0.184, O +0.011, Se −0.006. That splits what two elements cause together equally between them, and would add up to the first part if second order were exact.", "Orbital moments are means over a site's atoms, projected on orthogonalised (Löwdin) atomic orbitals, in second variation, and positive where parallel to the atom's spin.", "The dipolar part is summed over the spin density of the run without spin–orbit coupling. It leaves out each atom's field on itself, taking an atom to be all the points that lie nearest to it. With touching spheres as the atoms, it would be +0.018 meV per magnetic atom, in place of +0.009.", "In its projected form, r²SCAN sees the spin density only along the direction that is being tested, so a tilt of the spins away from that direction has no exchange field.", "The finest k-mesh has 288 points, with a smearing of 0.05 eV. The directions are compared by their free energies at that smearing. The PAW data and the cutoff, of 594 eV, are the defaults of the DFT code.", "The remaining notes are on the crystal's structure and ground state.", "Without a U, the gap in r²SCAN of a compound with moments on an open d shell can be several times too narrow."]}, "run_times": {"this_property": ["r²SCAN single point (28 atoms, 36 k-points, spin-polarised): 81 s on 8 vCPUs (Intel Xeon).", "NumPy and SciPy, dipolar sum over the spin density: 45 s on 8 vCPUs (Intel Xeon).", "r²SCAN single point with force-theorem magnetic anisotropy, continued from the converged state, 2 runs (28 atoms, 36 k-points, spin-polarised): 4.6 min and 9.6 min (288-point k-mesh for the non-self-consistent bands) on 8 vCPUs (Intel Xeon).", "Together these used 2.2 vCPU-hours."]}}